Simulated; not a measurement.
{"material": "amorphous Al₀.₆Sr₀.₄O₁.₃ on GaN", "family": "amorphous insulators on GaN and silicon carbide", "design": {"channel": "GaN", "host": "Al", "guest": "Sr", "share": 0.4, "nitrogen": 0}, "what": "one periodic stack of amorphous Al₀.₆Sr₀.₄O₁.₃ and GaN(0001), with two interfaces", "formula": "Al32Ga120Sr21H18N120O78", "method": "Quenched from the melt with the learned potential PET-MAD, and partly relaxed in r²SCAN with the channel's inner planes held. The barriers use this stack's line-up, HSE06 edges for the channel, and dielectric-dependent PBE0 edges for the vibrating glass. The channel is two mirrored halves, whose backs are capped with hydrogen and face each other across a gap.", "check_against_measurements": {"summary": "Barriers for holes were compared with 18 photoemission values from three groups, mostly of simple oxides on GaN. A change of insulator within one group's values was 0.63 eV off, against 1.03 eV for predicting no change, but among the metal oxides alone it was hardly better than predicting no change. Barriers for electrons failed the same check (1.6 eV off, no better than no change), and oxynitrides, the interface's own dipole and the other properties are unchecked.", "properties": {"barrier for holes": {"bar": "missed, with an error in a change of 0.63 eV, where 0.5 was allowed and predicting no change gives 1.03", "least_change_taken_as_resolved": "0.65 eV"}}, "failed": {"barrier for electrons": "an error in a change of 1.63 eV, against a bar of 0.50 and 1.60 for predicting no change"}}, "caveats": ["The hybrid's gaps of these glasses can miss those of real films by about 2 eV either way. Silica's is 9.9 eV against a measured 8.9 (Afanas'ev and Stesmans, 2000), and MgO's barriers on GaN are 2.3 eV for holes and 0.1 for electrons, against a measured 1.2 and 2.8 (Supardan and colleagues, 2019)."], "caution": "Some of these results are doubtful; see the notes after them.", "against_photoemission": "This very pair wasn't compared. In the check's Al₂O₃ on GaN, the insulator's conduction edge over the channel's valence edge is 0.13 eV above the median of 3 series of measurements (whose values span 0.8 eV), and the barrier for holes is within 0.1 eV of the median of 2 series of measurements (whose values span 0.8 eV). In the check's Al₀.₆₄Ti₀.₃₆O₁.₆₈ on GaN, the insulator's conduction edge over the channel's valence edge is 1.55 eV above one group's measured value, and the barrier for holes is 0.66 eV above one group's measured value. This design may miss by another amount.", "quench_ps": 13.8, "barriers_ev": {"electrons": 1.807, "holes": 1.196}, "r2scan_gap_at_one_k_point_ev": 2.117, "largest_force_left_ev_angstrom": 0.097, "structure_from_learned_potential": {"lattice_angstrom": [[9.567, 5.524, 0.0], [-9.567, 5.524, 0.0], [0.0, 0.0, 49.46]], "sites_fractional": [["Ga", 0.9998, 0.507, 0.5701], ["Ga", 0.1589, 0.8291, 0.5683], ["Ga", 0.9996, 0.0016, 0.5664], ["Ga", 0.1734, 0.3387, 0.5652], ["Ga", 0.3265, 0.6601, 0.5678], ["Ga", 0.3303, 0.1631, 0.5648], ["Ga", 0.497, 0.4955, 0.5654], ["Ga", 0.6659, 0.8327, 0.566], ["Ga", 0.4983, 0.9964, 0.5668], ["Ga", 0.6644, 0.3294, 0.5664], ["Ga", 0.829, 0.6651, 0.5672], ["Ga", 0.838, 0.1689, 0.5699], ["N", 0.1629, 0.6675, 0.5547], ["N", 0.3278, 0.993, 0.5542], ["N", 0.1654, 0.1653, 0.5529], ["N", 0.3361, 0.5032, 0.5527], ["N", 0.4956, 0.8284, 0.5548], ["N", 0.4974, 0.3284, 0.5532], ["N", 0.6658, 0.6653, 0.5534], ["N", 0.8336, 0.0024, 0.5548], ["N", 0.6699, 0.1627, 0.5546], ["N", 0.832, 0.4995, 0.5553], ["N", 0.9952, 0.8324, 0.5546], ["N", 0.0008, 0.3395, 0.556], ["Ga", 0.1659, 0.6666, 0.5152], ["Ga", 0.3323, 0.9982, 0.5147], ["Ga", 0.1665, 0.1663, 0.514], ["Ga", 0.3339, 0.501, 0.514], ["Ga", 0.4989, 0.8323, 0.5151], ["Ga", 0.4999, 0.3328, 0.5141], ["Ga", 0.667, 0.6666, 0.5144], ["Ga", 0.8335, 0.0011, 0.515], ["Ga", 0.6677, 0.1658, 0.5151], ["Ga", 0.8338, 0.5001, 0.5153], ["Ga", 0.9996, 0.8332, 0.5148], ["Ga", 0.9992, 0.3344, 0.5157], ["N", 0.0, 0.5, 0.5018], ["N", 0.1667, 0.8333, 0.5018], ["N", 0.0, 0.0, 0.5018], ["N", 0.1667, 0.3333, 0.5018], ["N", 0.3333, 0.6667, 0.5018], ["N", 0.3333, 0.1667, 0.5018], ["N", 0.5, 0.5, 0.5018], ["N", 0.6667, 0.8333, 0.5018], ["N", 0.5, 0.0, 0.5018], ["N", 0.6667, 0.3333, 0.5018], ["N", 0.8333, 0.6667, 0.5018], ["N", 0.8333, 0.1667, 0.5018], ["Ga", 0.0, 0.5, 0.4623], ["Ga", 0.1667, 0.8333, 0.4623], ["Ga", 0.0, 0.0, 0.4623], ["Ga", 0.1667, 0.3333, 0.4623], ["Ga", 0.3333, 0.6667, 0.4623], ["Ga", 0.3333, 0.1667, 0.4623], ["Ga", 0.5, 0.5, 0.4623], ["Ga", 0.6667, 0.8333, 0.4623], ["Ga", 0.5, 0.0, 0.4623], ["Ga", 0.6667, 0.3333, 0.4623], ["Ga", 0.8333, 0.6667, 0.4623], ["Ga", 0.8333, 0.1667, 0.4623], ["N", 0.1667, 0.6667, 0.4493], ["N", 0.3333, 1.0, 0.4493], ["N", 0.1667, 0.1667, 0.4493], ["N", 0.3333, 0.5, 0.4493], ["N", 0.5, 0.8333, 0.4493], ["N", 0.5, 0.3333, 0.4493], ["N", 0.6667, 0.6667, 0.4493], ["N", 0.8333, 1.0, 0.4493], ["N", 0.6667, 0.1667, 0.4493], ["N", 0.8333, 0.5, 0.4493], ["N", 0.0, 0.8333, 0.4493], ["N", 1.0, 0.3333, 0.4493], ["Ga", 0.1667, 0.6667, 0.4097], ["Ga", 0.3333, 1.0, 0.4097], ["Ga", 0.1667, 0.1667, 0.4097], ["Ga", 0.3333, 0.5, 0.4097], ["Ga", 0.5, 0.8333, 0.4097], ["Ga", 0.5, 0.3333, 0.4097], ["Ga", 0.6667, 0.6667, 0.4097], ["Ga", 0.8333, 1.0, 0.4097], ["Ga", 0.6667, 0.1667, 0.4097], ["Ga", 0.8333, 0.5, 0.4097], ["Ga", 0.0, 0.8333, 0.4097], ["Ga", 1.0, 0.3333, 0.4097], ["N", 0.0, 0.5, 0.3968], ["N", 0.1667, 0.8333, 0.3968], ["N", 0.0, 0.0, 0.3968], ["N", 0.1667, 0.3333, 0.3968], ["N", 0.3333, 0.6667, 0.3968], ["N", 0.3333, 0.1667, 0.3968], ["N", 0.5, 0.5, 0.3968], ["N", 0.6667, 0.8333, 0.3968], ["N", 0.5, 0.0, 0.3968], ["N", 0.6667, 0.3333, 0.3968], ["N", 0.8333, 0.6667, 0.3968], ["N", 0.8333, 0.1667, 0.3968], ["Ga", 0.0, 0.5, 0.3572], ["Ga", 0.1667, 0.8333, 0.3572], ["Ga", 0.0, 0.0, 0.3572], ["Ga", 0.1667, 0.3333, 0.3572], ["Ga", 0.3333, 0.6667, 0.3572], ["Ga", 0.3333, 0.1667, 0.3572], ["Ga", 0.5, 0.5, 0.3572], ["Ga", 0.6667, 0.8333, 0.3572], ["Ga", 0.5, 0.0, 0.3572], ["Ga", 0.6667, 0.3333, 0.3572], ["Ga", 0.8333, 0.6667, 0.3572], ["Ga", 0.8333, 0.1667, 0.3572], ["N", 0.1667, 0.6667, 0.3443], ["N", 0.3333, 1.0, 0.3443], ["N", 0.1667, 0.1667, 0.3443], ["N", 0.3333, 0.5, 0.3443], ["N", 0.5, 0.8333, 0.3443], ["N", 0.5, 0.3333, 0.3443], ["N", 0.6667, 0.6667, 0.3443], ["N", 0.8333, 1.0, 0.3443], ["N", 0.6667, 0.1667, 0.3443], ["N", 0.8333, 0.5, 0.3443], ["N", 0.0, 0.8333, 0.3443], ["N", 1.0, 0.3333, 0.3443], ["H", 0.3333, 1.0, 0.3237], ["H", 0.1667, 0.1667, 0.3237], ["H", 0.3333, 0.5, 0.3237], ["H", 0.5, 0.8333, 0.3237], ["H", 0.6667, 0.6667, 0.3237], ["H", 0.6667, 0.1667, 0.3237], ["H", 0.8333, 0.5, 0.3237], ["H", 0.0, 0.8333, 0.3237], ["H", 1.0, 0.3333, 0.3237], ["Ga", 0.9806, 0.505, 0.9958], ["Ga", 0.1488, 0.8148, 0.0017], ["Ga", 0.0067, 0.0098, 0.9954], ["Ga", 0.1762, 0.3409, 0.9972], ["Ga", 0.3385, 0.6628, 0.0005], ["Ga", 0.3319, 0.1595, 0.9963], ["Ga", 0.5102, 0.4991, 0.9999], ["Ga", 0.673, 0.8365, 0.9998], ["Ga", 0.4894, 0.9873, 0.0007], ["Ga", 0.6849, 0.3439, 0.0024], ["Ga", 0.8524, 0.6755, 0.0027], ["Ga", 0.8349, 0.1695, 0.0052], ["N", 0.1678, 0.6571, 0.012], ["N", 0.3235, 0.9894, 0.0122], ["N", 0.1721, 0.1727, 0.0109], ["N", 0.341, 0.4998, 0.0134], ["N", 0.5028, 0.83, 0.0138], ["N", 0.5047, 0.3262, 0.0115], ["N", 0.6783, 0.6716, 0.012], ["N", 0.8397, 0.0046, 0.0126], ["N", 0.6615, 0.1604, 0.0124], ["N", 0.8361, 0.5085, 0.0171], ["N", 0.0044, 0.8494, 0.0142], ["N", 0.0026, 0.3413, 0.0096], ["Ga", 0.1669, 0.6649, 0.0519], ["Ga", 0.3315, 0.9993, 0.0519], ["Ga", 0.1674, 0.1671, 0.0508], ["Ga", 0.3341, 0.4997, 0.0523], ["Ga", 0.5002, 0.8325, 0.0527], ["Ga", 0.4995, 0.3316, 0.0516], ["Ga", 0.668, 0.6669, 0.0521], ["Ga", 0.835, 0.9991, 0.0525], ["Ga", 0.6647, 0.1654, 0.053], ["Ga", 0.8344, 0.5012, 0.0547], ["Ga", 0.0008, 0.8365, 0.0531], ["Ga", 0.0031, 0.3372, 0.0516], ["N", 0.0, 0.5, 0.0655], ["N", 0.1667, 0.8333, 0.0655], ["N", 0.0, 0.0, 0.0655], ["N", 0.1667, 0.3333, 0.0655], ["N", 0.3333, 0.6667, 0.0655], ["N", 0.3333, 0.1667, 0.0655], ["N", 0.5, 0.5, 0.0655], ["N", 0.6667, 0.8333, 0.0655], ["N", 0.5, 0.0, 0.0655], ["N", 0.6667, 0.3333, 0.0655], ["N", 0.8333, 0.6667, 0.0655], ["N", 0.8333, 0.1667, 0.0655], ["Ga", 0.0, 0.5, 0.105], ["Ga", 0.1667, 0.8333, 0.105], ["Ga", 0.0, 0.0, 0.105], ["Ga", 0.1667, 0.3333, 0.105], ["Ga", 0.3333, 0.6667, 0.105], ["Ga", 0.3333, 0.1667, 0.105], ["Ga", 0.5, 0.5, 0.105], ["Ga", 0.6667, 0.8333, 0.105], ["Ga", 0.5, 0.0, 0.105], ["Ga", 0.6667, 0.3333, 0.105], ["Ga", 0.8333, 0.6667, 0.105], ["Ga", 0.8333, 0.1667, 0.105], ["N", 0.1667, 0.6667, 0.118], ["N", 0.3333, 1.0, 0.118], ["N", 0.1667, 0.1667, 0.118], ["N", 0.3333, 0.5, 0.118], ["N", 0.5, 0.8333, 0.118], ["N", 0.5, 0.3333, 0.118], ["N", 0.6667, 0.6667, 0.118], ["N", 0.8333, 1.0, 0.118], ["N", 0.6667, 0.1667, 0.118], ["N", 0.8333, 0.5, 0.118], ["N", 0.0, 0.8333, 0.118], ["N", 1.0, 0.3333, 0.118], ["Ga", 0.1667, 0.6667, 0.1575], ["Ga", 0.3333, 1.0, 0.1575], ["Ga", 0.1667, 0.1667, 0.1575], ["Ga", 0.3333, 0.5, 0.1575], ["Ga", 0.5, 0.8333, 0.1575], ["Ga", 0.5, 0.3333, 0.1575], ["Ga", 0.6667, 0.6667, 0.1575], ["Ga", 0.8333, 1.0, 0.1575], ["Ga", 0.6667, 0.1667, 0.1575], ["Ga", 0.8333, 0.5, 0.1575], ["Ga", 0.0, 0.8333, 0.1575], ["Ga", 1.0, 0.3333, 0.1575], ["N", 0.0, 0.5, 0.1705], ["N", 0.1667, 0.8333, 0.1705], ["N", 0.0, 0.0, 0.1705], ["N", 0.1667, 0.3333, 0.1705], ["N", 0.3333, 0.6667, 0.1705], ["N", 0.3333, 0.1667, 0.1705], ["N", 0.5, 0.5, 0.1705], ["N", 0.6667, 0.8333, 0.1705], ["N", 0.5, 0.0, 0.1705], ["N", 0.6667, 0.3333, 0.1705], ["N", 0.8333, 0.6667, 0.1705], ["N", 0.8333, 0.1667, 0.1705], ["Ga", 0.0, 0.5, 0.21], ["Ga", 0.1667, 0.8333, 0.21], ["Ga", 0.0, 0.0, 0.21], ["Ga", 0.1667, 0.3333, 0.21], ["Ga", 0.3333, 0.6667, 0.21], ["Ga", 0.3333, 0.1667, 0.21], ["Ga", 0.5, 0.5, 0.21], ["Ga", 0.6667, 0.8333, 0.21], ["Ga", 0.5, 0.0, 0.21], ["Ga", 0.6667, 0.3333, 0.21], ["Ga", 0.8333, 0.6667, 0.21], ["Ga", 0.8333, 0.1667, 0.21], ["N", 0.1667, 0.6667, 0.223], ["N", 0.3333, 1.0, 0.223], ["N", 0.1667, 0.1667, 0.223], ["N", 0.3333, 0.5, 0.223], ["N", 0.5, 0.8333, 0.223], ["N", 0.5, 0.3333, 0.223], ["N", 0.6667, 0.6667, 0.223], ["N", 0.8333, 1.0, 0.223], ["N", 0.6667, 0.1667, 0.223], ["N", 0.8333, 0.5, 0.223], ["N", 0.0, 0.8333, 0.223], ["N", 1.0, 0.3333, 0.223], ["H", 0.3333, 1.0, 0.2436], ["H", 0.1667, 0.1667, 0.2436], ["H", 0.3333, 0.5, 0.2436], ["H", 0.5, 0.8333, 0.2436], ["H", 0.6667, 0.6667, 0.2436], ["H", 0.6667, 0.1667, 0.2436], ["H", 0.8333, 0.5, 0.2436], ["H", 0.0, 0.8333, 0.2436], ["H", 1.0, 0.3333, 0.2436], ["O", 0.7543, 0.0382, 0.7173], ["O", 0.999, 0.6784, 0.9751], ["O", 0.866, 0.7938, 0.8076], ["Sr", 0.3556, 0.5713, 0.7305], ["O", 0.8453, 0.9962, 0.8247], ["Sr", 0.8271, 0.9497, 0.925], ["O", 0.5152, 0.3924, 0.8122], ["O", 0.0517, 0.7294, 0.9047], ["Sr", 0.0684, 0.5524, 0.6938], ["Sr", 0.8437, 0.56, 0.9329], ["Al", 0.6016, 0.9193, 0.6994], ["O", 0.3278, 0.1738, 0.8846], ["O", 0.5552, 0.7353, 0.7011], ["O", 0.0452, 0.0622, 0.8911], ["O", 0.7479, 0.1221, 0.9061], ["O", 0.7253, 0.675, 0.9078], ["O", 0.4699, 0.0688, 0.9078], ["Sr", 0.5789, 0.207, 0.9475], ["O", 0.2281, 0.7267, 0.6527], ["Al", 0.1643, 0.9991, 0.6176], ["Sr", 0.1638, 0.767, 0.8301], ["Sr", 0.7114, 0.7166, 0.7346], ["Al", 0.5378, 0.9844, 0.8305], ["Al", 0.0605, 0.9473, 0.6758], ["O", 0.0023, 0.5511, 0.6083], ["O", 0.1993, 0.332, 0.6009], ["O", 0.0899, 0.0598, 0.7887], ["Sr", 0.206, 0.2019, 0.9296], ["Al", 0.8847, 0.6919, 0.7814], ["Al", 0.718, 0.843, 0.802], ["O", 0.1526, 0.9317, 0.7031], ["Sr", 0.8037, 0.3151, 0.6382], ["O", 0.8822, 0.5465, 0.6551], ["O", 0.5169, 0.504, 0.9637], ["O", 0.0323, 0.2956, 0.6965], ["Sr", 0.1328, 0.4303, 0.836], ["O", 0.3346, 0.1304, 0.9599], ["O", 0.8969, 0.2637, 0.8551], ["O", 0.9387, 0.666, 0.7085], ["O", 0.5293, 0.4993, 0.8668], ["O", 0.1927, 0.782, 0.7457], ["Al", 0.0521, 0.2034, 0.616], ["O", 0.6679, 0.5746, 0.6899], ["O", 0.2147, 0.3771, 0.9608], ["O", 0.5842, 0.6748, 0.7888], ["O", 0.4678, 0.9577, 0.9635], ["O", 0.8833, 0.1768, 0.6077], ["Al", 0.5328, 0.6023, 0.6782], ["Al", 0.5109, 0.8347, 0.9508], ["O", 0.9591, 0.8263, 0.7529], ["O", 0.7916, 0.926, 0.7703], ["O", 0.6203, 0.9675, 0.6653], ["O", 0.4081, 0.5135, 0.9149], ["O", 0.516, 0.4974, 0.6018], ["Al", 0.9917, 0.9736, 0.8176], ["O", 0.1095, 0.8278, 0.6063], ["O", 0.3292, 0.133, 0.603], ["O", 0.1255, 0.5088, 0.7447], ["Al", 0.5504, 0.5027, 0.7833], ["O", 0.3894, 0.5622, 0.8261], ["Sr", 0.7423, 0.4039, 0.8328], ["Sr", 0.3774, 0.3288, 0.6367], ["Al", 0.5747, 0.0002, 0.8963], ["O", 0.3442, 0.4645, 0.6773], ["Al", 0.9555, 0.6779, 0.6268], ["O", 0.1111, 0.2112, 0.6487], ["O", 0.1864, 0.6197, 0.8676], ["O", 0.0067, 0.0153, 0.9588], ["O", 0.0901, 0.4435, 0.6501], ["Al", 0.0294, 0.5924, 0.8824], ["O", 0.9345, 0.792, 0.6561], ["O", 0.0225, 0.1236, 0.7392], ["Sr", 0.4257, 0.6784, 0.8763], ["Al", 0.1381, 0.6298, 0.7691], ["Sr", 0.4683, 0.8094, 0.6312], ["Al", 0.3841, 0.8844, 0.7467], ["Al", 0.0671, 0.8075, 0.7279], ["O", 0.5493, 0.9349, 0.8637], ["O", 0.1932, 0.0231, 0.6515], ["O", 0.9424, 0.9982, 0.6867], ["O", 0.5641, 0.8598, 0.8111], ["O", 0.374, 0.6688, 0.9622], ["O", 0.0052, 0.6407, 0.7872], ["Sr", 0.3572, 0.1297, 0.7958], ["Al", 0.4216, 0.4291, 0.8385], ["O", 0.031, 0.0333, 0.6049], ["O", 0.6499, 0.2561, 0.871], ["O", 0.4311, 0.7656, 0.7614], ["O", 0.7949, 0.3791, 0.9707], ["O", 0.2471, 0.2811, 0.8433], ["Sr", 0.2508, 0.9061, 0.9308], ["Al", 0.6482, 0.6531, 0.6143], ["O", 0.3802, 0.974, 0.8235], ["O", 0.4076, 0.4368, 0.7611], ["O", 0.5748, 0.368, 0.9133], ["O", 0.6675, 0.8143, 0.6028], ["Al", 0.4971, 0.1519, 0.6157], ["O", 0.9375, 0.6089, 0.8538], ["Al", 0.936, 0.1197, 0.7092], ["O", 0.6821, 0.1383, 0.8163], ["Al", 0.5638, 0.517, 0.9024], ["O", 0.2386, 0.6334, 0.7975], ["O", 0.9131, 0.435, 0.8993], ["O", 0.4485, 0.9059, 0.7134], ["Al", 0.1783, 0.1286, 0.8657], ["O", 0.5198, 0.8467, 0.9158], ["O", 0.813, 0.6641, 0.6061], ["Al", 0.4273, 0.6928, 0.7971], ["Al", 0.151, 0.3518, 0.6696], ["Sr", 0.9131, 0.7948, 0.8749], ["O", 0.2893, 0.6329, 0.6039], ["Sr", 0.1431, 0.3166, 0.7705], ["Al", 0.1592, 0.5901, 0.6286], ["Sr", 0.6863, 0.0777, 0.7665], ["O", 0.4907, 0.0001, 0.6039], ["O", 0.4551, 0.0453, 0.7623], ["O", 0.507, 0.1943, 0.6491], ["Al", 0.9683, 0.9902, 0.7622], ["Al", 0.839, 0.6382, 0.6787], ["Al", 0.5015, 0.2243, 0.89], ["Sr", 0.8082, 0.9438, 0.6449], ["O", 0.6704, 0.8658, 0.9636], ["Al", 0.8478, 0.163, 0.8255], ["O", 0.6467, 0.2976, 0.6024], ["Al", 0.3792, 0.5167, 0.9496], ["Al", 0.8103, 0.2696, 0.8846], ["O", 0.9655, 0.2692, 0.8009], ["Sr", 0.3652, 0.9817, 0.6755], ["O", 0.7222, 0.56, 0.7702], ["O", 0.103, 0.9794, 0.8426], ["O", 0.5936, 0.6696, 0.6464]]}, "structure_after_r2scan": {"lattice_angstrom": [[9.567, 5.524, 0.0], [-9.567, 5.524, 0.0], [0.0, 0.0, 49.46]], "sites_fractional": [["Ga", 0.9998, 0.5062, 0.5701], ["Ga", 0.1593, 0.8288, 0.5686], ["Ga", 0.9997, 0.0008, 0.5668], ["Ga", 0.174, 0.3381, 0.5653], ["Ga", 0.3259, 0.6594, 0.5679], ["Ga", 0.3303, 0.1623, 0.5653], ["Ga", 0.4973, 0.4952, 0.5657], ["Ga", 0.6658, 0.832, 0.5661], ["Ga", 0.4987, 0.9954, 0.5669], ["Ga", 0.6643, 0.3285, 0.5668], ["Ga", 0.8298, 0.6648, 0.5675], ["Ga", 0.8389, 0.1685, 0.57], ["N", 0.1627, 0.6672, 0.5548], ["N", 0.3283, 0.9929, 0.5544], ["N", 0.1656, 0.1643, 0.5531], ["N", 0.3365, 0.5029, 0.5528], ["N", 0.4955, 0.8276, 0.5548], ["N", 0.4973, 0.3278, 0.5535], ["N", 0.6665, 0.6647, 0.5535], ["N", 0.8341, 0.0018, 0.555], ["N", 0.6704, 0.1623, 0.5547], ["N", 0.8319, 0.4988, 0.5554], ["N", 0.9958, 0.8321, 0.5547], ["N", 0.0015, 0.3391, 0.556], ["Ga", 0.1659, 0.6668, 0.5153], ["Ga", 0.3323, 0.9982, 0.5149], ["Ga", 0.1666, 0.1663, 0.5141], ["Ga", 0.3341, 0.501, 0.5141], ["Ga", 0.4988, 0.8321, 0.5151], ["Ga", 0.4998, 0.3327, 0.5144], ["Ga", 0.6671, 0.6665, 0.5145], ["Ga", 0.8337, 0.0011, 0.5151], ["Ga", 0.6679, 0.1658, 0.5152], ["Ga", 0.8337, 0.5, 0.5154], ["Ga", 0.9996, 0.8332, 0.515], ["Ga", 0.9994, 0.3345, 0.5157], ["N", 0.0, 0.5, 0.5018], ["N", 0.1667, 0.8333, 0.5018], ["N", 0.0, 0.0, 0.5018], ["N", 0.1667, 0.3333, 0.5018], ["N", 0.3333, 0.6667, 0.5018], ["N", 0.3333, 0.1667, 0.5018], ["N", 0.5, 0.5, 0.5018], ["N", 0.6667, 0.8333, 0.5018], ["N", 0.5, 0.0, 0.5018], ["N", 0.6667, 0.3333, 0.5018], ["N", 0.8333, 0.6667, 0.5018], ["N", 0.8333, 0.1667, 0.5018], ["Ga", 0.0, 0.5, 0.4623], ["Ga", 0.1667, 0.8333, 0.4623], ["Ga", 0.0, 0.0, 0.4623], ["Ga", 0.1667, 0.3333, 0.4623], ["Ga", 0.3333, 0.6667, 0.4623], ["Ga", 0.3333, 0.1667, 0.4623], ["Ga", 0.5, 0.5, 0.4623], ["Ga", 0.6667, 0.8333, 0.4623], ["Ga", 0.5, 0.0, 0.4623], ["Ga", 0.6667, 0.3333, 0.4623], ["Ga", 0.8333, 0.6667, 0.4623], ["Ga", 0.8333, 0.1667, 0.4623], ["N", 0.1667, 0.6667, 0.4493], ["N", 0.3333, 1.0, 0.4493], ["N", 0.1667, 0.1667, 0.4493], ["N", 0.3333, 0.5, 0.4493], ["N", 0.5, 0.8333, 0.4493], ["N", 0.5, 0.3333, 0.4493], ["N", 0.6667, 0.6667, 0.4493], ["N", 0.8333, 1.0, 0.4493], ["N", 0.6667, 0.1667, 0.4493], ["N", 0.8333, 0.5, 0.4493], ["N", 0.0, 0.8333, 0.4493], ["N", 1.0, 0.3333, 0.4493], ["Ga", 0.1667, 0.6667, 0.4097], ["Ga", 0.3333, 1.0, 0.4097], ["Ga", 0.1667, 0.1667, 0.4097], ["Ga", 0.3333, 0.5, 0.4097], ["Ga", 0.5, 0.8333, 0.4097], ["Ga", 0.5, 0.3333, 0.4097], ["Ga", 0.6667, 0.6667, 0.4097], ["Ga", 0.8333, 1.0, 0.4097], ["Ga", 0.6667, 0.1667, 0.4097], ["Ga", 0.8333, 0.5, 0.4097], ["Ga", 0.0, 0.8333, 0.4097], ["Ga", 1.0, 0.3333, 0.4097], ["N", 0.0, 0.5, 0.3968], ["N", 0.1667, 0.8333, 0.3968], ["N", 0.0, 0.0, 0.3968], ["N", 0.1667, 0.3333, 0.3968], ["N", 0.3333, 0.6667, 0.3968], ["N", 0.3333, 0.1667, 0.3968], ["N", 0.5, 0.5, 0.3968], ["N", 0.6667, 0.8333, 0.3968], ["N", 0.5, 0.0, 0.3968], ["N", 0.6667, 0.3333, 0.3968], ["N", 0.8333, 0.6667, 0.3968], ["N", 0.8333, 0.1667, 0.3968], ["Ga", 0.0, 0.5, 0.3572], ["Ga", 0.1667, 0.8333, 0.3572], ["Ga", 0.0, 0.0, 0.3572], ["Ga", 0.1667, 0.3333, 0.3572], ["Ga", 0.3333, 0.6667, 0.3572], ["Ga", 0.3333, 0.1667, 0.3572], ["Ga", 0.5, 0.5, 0.3572], ["Ga", 0.6667, 0.8333, 0.3572], ["Ga", 0.5, 0.0, 0.3572], ["Ga", 0.6667, 0.3333, 0.3572], ["Ga", 0.8333, 0.6667, 0.3572], ["Ga", 0.8333, 0.1667, 0.3572], ["N", 0.1667, 0.6667, 0.3443], ["N", 0.3333, 1.0, 0.3443], ["N", 0.1667, 0.1667, 0.3443], ["N", 0.3333, 0.5, 0.3443], ["N", 0.5, 0.8333, 0.3443], ["N", 0.5, 0.3333, 0.3443], ["N", 0.6667, 0.6667, 0.3443], ["N", 0.8333, 1.0, 0.3443], ["N", 0.6667, 0.1667, 0.3443], ["N", 0.8333, 0.5, 0.3443], ["N", 0.0, 0.8333, 0.3443], ["N", 1.0, 0.3333, 0.3443], ["H", 0.3333, 1.0, 0.3237], ["H", 0.1667, 0.1667, 0.3237], ["H", 0.3333, 0.5, 0.3237], ["H", 0.5, 0.8333, 0.3237], ["H", 0.6667, 0.6667, 0.3237], ["H", 0.6667, 0.1667, 0.3237], ["H", 0.8333, 0.5, 0.3237], ["H", 0.0, 0.8333, 0.3237], ["H", 1.0, 0.3333, 0.3237], ["Ga", 0.9783, 0.505, 0.996], ["Ga", 0.148, 0.8165, 0.0007], ["Ga", 0.0041, 0.0106, 0.9959], ["Ga", 0.1743, 0.343, 0.9981], ["Ga", 0.3374, 0.6645, 0.0005], ["Ga", 0.328, 0.1598, 0.9963], ["Ga", 0.5083, 0.4996, 0.0001], ["Ga", 0.6711, 0.8364, 0.9999], ["Ga", 0.4901, 0.9886, 0.0009], ["Ga", 0.6829, 0.3431, 0.0026], ["Ga", 0.8508, 0.6752, 0.0022], ["Ga", 0.8328, 0.1698, 0.0049], ["N", 0.1662, 0.6588, 0.0117], ["N", 0.3229, 0.9905, 0.0118], ["N", 0.1699, 0.1738, 0.0113], ["N", 0.3405, 0.5018, 0.0137], ["N", 0.5017, 0.8303, 0.014], ["N", 0.5029, 0.3267, 0.0115], ["N", 0.677, 0.6714, 0.012], ["N", 0.8374, 0.005, 0.0127], ["N", 0.6608, 0.1614, 0.013], ["N", 0.8342, 0.5082, 0.0172], ["N", 0.0036, 0.8493, 0.014], ["N", 0.0006, 0.3416, 0.0101], ["Ga", 0.1667, 0.6653, 0.0517], ["Ga", 0.331, 0.9992, 0.0516], ["Ga", 0.1671, 0.1672, 0.0509], ["Ga", 0.3342, 0.5002, 0.0524], ["Ga", 0.5, 0.8325, 0.0527], ["Ga", 0.4992, 0.3316, 0.0515], ["Ga", 0.6681, 0.6671, 0.0519], ["Ga", 0.8347, 0.9993, 0.0524], ["Ga", 0.6646, 0.1654, 0.053], ["Ga", 0.8343, 0.5013, 0.0547], ["Ga", 0.0008, 0.8364, 0.0528], ["Ga", 0.0026, 0.337, 0.0516], ["N", 0.0, 0.5, 0.0655], ["N", 0.1667, 0.8333, 0.0655], ["N", 0.0, 0.0, 0.0655], ["N", 0.1667, 0.3333, 0.0655], ["N", 0.3333, 0.6667, 0.0655], ["N", 0.3333, 0.1667, 0.0655], ["N", 0.5, 0.5, 0.0655], ["N", 0.6667, 0.8333, 0.0655], ["N", 0.5, 0.0, 0.0655], ["N", 0.6667, 0.3333, 0.0655], ["N", 0.8333, 0.6667, 0.0655], ["N", 0.8333, 0.1667, 0.0655], ["Ga", 0.0, 0.5, 0.105], ["Ga", 0.1667, 0.8333, 0.105], ["Ga", 0.0, 0.0, 0.105], ["Ga", 0.1667, 0.3333, 0.105], ["Ga", 0.3333, 0.6667, 0.105], ["Ga", 0.3333, 0.1667, 0.105], ["Ga", 0.5, 0.5, 0.105], ["Ga", 0.6667, 0.8333, 0.105], ["Ga", 0.5, 0.0, 0.105], ["Ga", 0.6667, 0.3333, 0.105], ["Ga", 0.8333, 0.6667, 0.105], ["Ga", 0.8333, 0.1667, 0.105], ["N", 0.1667, 0.6667, 0.118], ["N", 0.3333, 1.0, 0.118], ["N", 0.1667, 0.1667, 0.118], ["N", 0.3333, 0.5, 0.118], ["N", 0.5, 0.8333, 0.118], ["N", 0.5, 0.3333, 0.118], ["N", 0.6667, 0.6667, 0.118], ["N", 0.8333, 1.0, 0.118], ["N", 0.6667, 0.1667, 0.118], ["N", 0.8333, 0.5, 0.118], ["N", 0.0, 0.8333, 0.118], ["N", 1.0, 0.3333, 0.118], ["Ga", 0.1667, 0.6667, 0.1575], ["Ga", 0.3333, 1.0, 0.1575], ["Ga", 0.1667, 0.1667, 0.1575], ["Ga", 0.3333, 0.5, 0.1575], ["Ga", 0.5, 0.8333, 0.1575], ["Ga", 0.5, 0.3333, 0.1575], ["Ga", 0.6667, 0.6667, 0.1575], ["Ga", 0.8333, 1.0, 0.1575], ["Ga", 0.6667, 0.1667, 0.1575], ["Ga", 0.8333, 0.5, 0.1575], ["Ga", 0.0, 0.8333, 0.1575], ["Ga", 1.0, 0.3333, 0.1575], ["N", 0.0, 0.5, 0.1705], ["N", 0.1667, 0.8333, 0.1705], ["N", 0.0, 0.0, 0.1705], ["N", 0.1667, 0.3333, 0.1705], ["N", 0.3333, 0.6667, 0.1705], ["N", 0.3333, 0.1667, 0.1705], ["N", 0.5, 0.5, 0.1705], ["N", 0.6667, 0.8333, 0.1705], ["N", 0.5, 0.0, 0.1705], ["N", 0.6667, 0.3333, 0.1705], ["N", 0.8333, 0.6667, 0.1705], ["N", 0.8333, 0.1667, 0.1705], ["Ga", 0.0, 0.5, 0.21], ["Ga", 0.1667, 0.8333, 0.21], ["Ga", 0.0, 0.0, 0.21], ["Ga", 0.1667, 0.3333, 0.21], ["Ga", 0.3333, 0.6667, 0.21], ["Ga", 0.3333, 0.1667, 0.21], ["Ga", 0.5, 0.5, 0.21], ["Ga", 0.6667, 0.8333, 0.21], ["Ga", 0.5, 0.0, 0.21], ["Ga", 0.6667, 0.3333, 0.21], ["Ga", 0.8333, 0.6667, 0.21], ["Ga", 0.8333, 0.1667, 0.21], ["N", 0.1667, 0.6667, 0.223], ["N", 0.3333, 1.0, 0.223], ["N", 0.1667, 0.1667, 0.223], ["N", 0.3333, 0.5, 0.223], ["N", 0.5, 0.8333, 0.223], ["N", 0.5, 0.3333, 0.223], ["N", 0.6667, 0.6667, 0.223], ["N", 0.8333, 1.0, 0.223], ["N", 0.6667, 0.1667, 0.223], ["N", 0.8333, 0.5, 0.223], ["N", 0.0, 0.8333, 0.223], ["N", 1.0, 0.3333, 0.223], ["H", 0.3333, 1.0, 0.2436], ["H", 0.1667, 0.1667, 0.2436], ["H", 0.3333, 0.5, 0.2436], ["H", 0.5, 0.8333, 0.2436], ["H", 0.6667, 0.6667, 0.2436], ["H", 0.6667, 0.1667, 0.2436], ["H", 0.8333, 0.5, 0.2436], ["H", 0.0, 0.8333, 0.2436], ["H", 1.0, 0.3333, 0.2436], ["O", 0.7568, 0.0458, 0.7164], ["O", 0.9896, 0.6739, 0.975], ["O", 0.8617, 0.7879, 0.8077], ["Sr", 0.3473, 0.559, 0.729], ["O", 0.8393, 0.9888, 0.825], ["Sr", 0.8202, 0.9362, 0.9246], ["O", 0.4996, 0.3737, 0.8127], ["O", 0.0362, 0.7211, 0.9019], ["Sr", 0.0686, 0.5486, 0.6936], ["Sr", 0.8402, 0.5532, 0.9321], ["Al", 0.6043, 0.9184, 0.6993], ["O", 0.3236, 0.1506, 0.8844], ["O", 0.5589, 0.7348, 0.7015], ["O", 0.0498, 0.0378, 0.8941], ["O", 0.7524, 0.1152, 0.9039], ["O", 0.7154, 0.6653, 0.9074], ["O", 0.4767, 0.0673, 0.908], ["Sr", 0.565, 0.2048, 0.9483], ["O", 0.2237, 0.7212, 0.6529], ["Al", 0.1638, 0.9968, 0.6182], ["Sr", 0.158, 0.7613, 0.8299], ["Sr", 0.693, 0.701, 0.7379], ["Al", 0.5306, 0.974, 0.83], ["Al", 0.059, 0.9433, 0.6765], ["O", 0.001, 0.5489, 0.6084], ["O", 0.2017, 0.3315, 0.6009], ["O", 0.0838, 0.0516, 0.7886], ["Sr", 0.192, 0.2096, 0.931], ["Al", 0.8804, 0.6829, 0.7822], ["Al", 0.7105, 0.837, 0.8022], ["O", 0.1488, 0.9294, 0.7043], ["Sr", 0.798, 0.3086, 0.6391], ["O", 0.8804, 0.5422, 0.6553], ["O", 0.5126, 0.5029, 0.9639], ["O", 0.0425, 0.2963, 0.6973], ["Sr", 0.1253, 0.4261, 0.8351], ["O", 0.3241, 0.135, 0.9596], ["O", 0.8937, 0.2589, 0.8537], ["O", 0.941, 0.6599, 0.7088], ["O", 0.5164, 0.492, 0.8668], ["O", 0.196, 0.782, 0.7465], ["Al", 0.055, 0.2041, 0.6162], ["O", 0.6681, 0.5706, 0.6909], ["O", 0.2113, 0.3834, 0.9619], ["O", 0.5833, 0.6664, 0.7894], ["O", 0.4785, 0.9661, 0.964], ["O", 0.886, 0.1776, 0.6078], ["Al", 0.5383, 0.6037, 0.6785], ["Al", 0.5105, 0.8378, 0.9506], ["O", 0.9503, 0.8156, 0.7532], ["O", 0.7846, 0.921, 0.7704], ["O", 0.6215, 0.9653, 0.6651], ["O", 0.3986, 0.5055, 0.9152], ["O", 0.5169, 0.4986, 0.6022], ["Al", 0.9863, 0.9673, 0.8176], ["O", 0.1098, 0.8262, 0.6066], ["O", 0.3287, 0.1297, 0.6035], ["O", 0.1224, 0.5032, 0.7451], ["Al", 0.5435, 0.4917, 0.7848], ["O", 0.3771, 0.5415, 0.8241], ["Sr", 0.7354, 0.39, 0.8301], ["Sr", 0.3824, 0.3288, 0.6369], ["Al", 0.5767, 0.9949, 0.8961], ["O", 0.3484, 0.4664, 0.6768], ["Al", 0.9552, 0.6752, 0.6273], ["O", 0.1171, 0.2111, 0.6486], ["O", 0.1806, 0.6141, 0.8671], ["O", 0.0011, 0.0199, 0.9594], ["O", 0.0892, 0.4389, 0.6499], ["Al", 0.0204, 0.5826, 0.881], ["O", 0.9343, 0.7877, 0.6569], ["O", 0.0166, 0.1159, 0.7395], ["Sr", 0.4189, 0.6725, 0.8764], ["Al", 0.139, 0.627, 0.7692], ["Sr", 0.4664, 0.8052, 0.6319], ["Al", 0.3907, 0.8762, 0.7471], ["Al", 0.0653, 0.8017, 0.7287], ["O", 0.5421, 0.928, 0.8635], ["O", 0.1919, 0.0176, 0.6522], ["O", 0.9427, 0.998, 0.6862], ["O", 0.5538, 0.844, 0.8123], ["O", 0.3747, 0.672, 0.9625], ["O", 0.0054, 0.6375, 0.7869], ["Sr", 0.3578, 0.1166, 0.7936], ["Al", 0.4078, 0.4131, 0.8389], ["O", 0.0321, 0.0329, 0.6052], ["O", 0.6495, 0.2546, 0.8699], ["O", 0.4245, 0.7469, 0.761], ["O", 0.7895, 0.3738, 0.9708], ["O", 0.2339, 0.2702, 0.8462], ["Sr", 0.2244, 0.9369, 0.9195], ["Al", 0.6504, 0.6537, 0.6144], ["O", 0.374, 0.967, 0.8235], ["O", 0.4095, 0.4357, 0.7607], ["O", 0.5671, 0.3613, 0.9126], ["O", 0.6664, 0.813, 0.6029], ["Al", 0.4958, 0.1467, 0.6159], ["O", 0.9268, 0.5915, 0.852], ["Al", 0.9384, 0.119, 0.7089], ["O", 0.6752, 0.1276, 0.8158], ["Al", 0.5534, 0.5086, 0.9022], ["O", 0.2354, 0.6296, 0.7981], ["O", 0.9114, 0.4272, 0.899], ["O", 0.4487, 0.8988, 0.7133], ["Al", 0.1721, 0.1133, 0.8666], ["O", 0.5269, 0.8432, 0.9157], ["O", 0.8144, 0.6641, 0.6063], ["Al", 0.4214, 0.6799, 0.7968], ["Al", 0.1553, 0.3514, 0.6694], ["Sr", 0.8881, 0.7713, 0.8718], ["O", 0.2881, 0.6314, 0.604], ["Sr", 0.1416, 0.3093, 0.7704], ["Al", 0.1569, 0.5859, 0.6285], ["Sr", 0.711, 0.1022, 0.7649], ["O", 0.491, 0.9961, 0.604], ["O", 0.4681, 0.0375, 0.7626], ["O", 0.5078, 0.1883, 0.6494], ["Al", 0.9608, 0.981, 0.7622], ["Al", 0.8389, 0.6339, 0.6794], ["Al", 0.5023, 0.2181, 0.8894], ["Sr", 0.8094, 0.9436, 0.6446], ["O", 0.6683, 0.8625, 0.9637], ["Al", 0.8413, 0.1544, 0.8248], ["O", 0.6437, 0.2945, 0.6028], ["Al", 0.3766, 0.5191, 0.9499], ["Al", 0.808, 0.2646, 0.8834], ["O", 0.9534, 0.2572, 0.7991], ["Sr", 0.364, 0.9796, 0.6767], ["O", 0.7173, 0.5427, 0.7734], ["O", 0.0923, 0.9681, 0.8432], ["O", 0.601, 0.6717, 0.6468]]}, "definitions": "The barrier for holes is the channel's valence edge less the insulator's, and that for electrons is the insulator's conduction edge less the channel's. By our own rule, the glass's valence edge passes over one filled level for every 20 anions, which in oxides usually puts it 0.2 to 0.7 eV under the highest, and with nitrogen can put it further. Its conduction edge passes over up to as many empty levels that are spread over fewer than ten atoms.", "notes_on_the_results": {"known_limit": "Against 12 measured cases on GaN and SiC, ten of this method's conduction edges were within about 0.8 eV, as often high as low. MgO's was about 3 eV too low, and that of an oxide of Al and Ti 1.5 eV too high. So a change in the barrier for electrons between insulators was no better than predicting none. "}, "run_times": ["r²SCAN and HSE06 on the channel's crystal (4 atoms): 11 s on 16 vCPUs (Intel Xeon).", "melt, quench and vibrations of the glass with PET-MAD, 6 runs (115 atoms): 1,566 to 2,793 s each on 4 vCPUs (AMD EPYC).", "r²SCAN relaxation of the glass in the DFT code, 6 runs (115 atoms): 110 to 306 s each on 16 vCPUs (AMD EPYC, Intel Xeon).", "levels of the glass in the DFT code, once with HSE06 and twice with dielectric-dependent PBE0, 6 runs (115 atoms): 234 to 694 s each on 16 vCPUs (AMD EPYC, Intel Xeon).", "melt and quench of the insulator on the channel with PET-MAD, 10 runs (299 atoms): 1,103 to 1,937 s each on 16 vCPUs (AMD EPYC).", "r²SCAN relaxation of the stack in the DFT code, 10 runs (389 atoms): 391 to 664 s each on 16 vCPUs (AMD EPYC, Intel Xeon)."]}